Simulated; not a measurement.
{"formula": "Ca2RuIrO6", "space_group": "C2/m", "property": "orbital make-up of the electronic states", "method": {"name": "r²SCAN, with Löwdin's projections of the states", "program": "our DFT code", "known_error": "In our tests on 61 crystals, our DFT code and VASP agreed within 0.05 eV on a centre and 1 point on a share nine times in ten, but another choice of orbitals often changes a share by 10 to 60% of itself, and typically moves a centre by 0.1 eV, or by 0.3 for an early metal's d and 0.7 for a metal's p."}, "notes": ["Our DFT code projects the states on free atoms' orbitals, made orthogonal by Löwdin's method, and our own script averages over energy, so counts and shares are approximate.", "A shell's centre is the mean energy of the middle 80% of its filled states, over all its element's atoms, and its marks are the means around their 10% and 90% points. Its count includes its share of the bonds, so a formally empty shell has one too.", "What a shell has below the lowest energy that is counted, as in the 2s bands of N, O and F, is left out, so its count can be short.", "Energies are from the valence-band top, and states are counted down to −12 eV. A shell may have gaps between its marks, so its centre is a mean and needn't be a level. Weight in a distant band can pull a mark far out, and the centre too.", "The shares of the highest filled and the lowest empty state are means over any states that are degenerate with them. Those within 0.3 eV can differ, since a flatter band nearby can outweigh that state.", "The rest of the states lies in shells that aren't named, such as most elements' outer s, or in no orbital, as between the atoms. Most metals' empty p shells aren't projected on, so their neighbours' counts and shares take in part of that weight.", "The empty d shell of Ca is projected on for the shares, and not for the counts.", "The d shell of Ca is wide enough to take in part of the neighbours' states, so its weight in the filled states can be too high.", "These states are calculated without spin–orbit coupling, which would split Ir 5d.", "The remaining notes are on the crystal's structure and ground state.", "The magnetic orders were compared without spin–orbit coupling, which is strong on Ru and Ir, and can change which is lowest.", "r²SCAN can choose the wrong magnetic order, or give one to a crystal that really has none."], "caution": "The crystal's structure or ground state is in some doubt; see the notes after the results.", "structure": {"cell": {"a": 9.762, "b": 3.158, "c": 7.287, "beta": 90.13}, "sites": [["Ca", "4i", 0.249, 0, 0.7519], ["Ru", "2a", 0, 0, 0], ["Ir", "2c", 0, 0, 0.5], ["O", "4i", 0.0743, 0, 0.2486], ["O", "4i", 0.3736, 0, 0.4517], ["O", "4i", 0.3732, 0, 0.052]], "relaxed_in": "r²SCAN", "starting_structure": "a calculated one, made by putting other elements into a structure from the Materials Project or the Crystallography Open Database and relaxing it with the learned potential PET-OMat"}, "values": {"filled_shells": {"Ru 4d": {"electrons_per_atom": 5.9, "centre_eV": -3.61, "lower_mark_eV": -6.7, "upper_mark_eV": -0.6}, "Ir 5d": {"electrons_per_atom": 6.7, "centre_eV": -3.65, "lower_mark_eV": -7.1, "upper_mark_eV": -0.5}, "O 2p": {"electrons_per_atom": 5.0, "centre_eV": -4.26, "lower_mark_eV": -6.8, "upper_mark_eV": -1.7}}, "shares_within_0.3_eV_of_the_valence_band_top_percent": {"O 2p": 37, "Ir 5d": 34, "Ru 4d": 25, "Ca 3d": 2, "the rest": 2}, "shares_within_0.3_eV_of_the_conduction_band_bottom_percent": {"Ir 5d": 50, "O 2p": 33, "Ru 4d": 12, "Ca 3d": 2, "the rest": 3}, "shares_of_the_highest_filled_state_percent": {"Ir 5d": 52, "O 2p": 40, "Ru 4d": 4, "Ca 3d": 1, "the rest": 2}, "shares_of_the_lowest_empty_state_percent": {"Ir 5d": 64, "O 2p": 30, "Ca 3d": 1, "Ru 4d": 1, "the rest": 4}}, "ground_state": {"method": "r²SCAN", "program": "our DFT code", "energy_above_hull_meV_per_atom": 6, "magnetic_order": "antiferromagnetic"}, "notes_on_the_results": {"notes": ["The remaining notes are on the crystal's structure and ground state.", "In its magnetic order, a distortion strains the crystal by up to 0.5% and shifts atoms by up to 0.02 Å, which is averaged out in the structure that is given.", "Without a U, the gap in r²SCAN of a compound with moments on an open d shell can be several times too narrow."]}, "run_times": {"this_property": ["Our DFT code, r²SCAN single point with density of states, 2 runs (20 atoms, 120 k-points, 960-point k-mesh for the density of states, spin-polarised): 79 to 96 s each on 16 vCPUs (AMD EPYC).", "Of these, the runs added for the analysis of the shells (methods run: r²SCAN) used 26 vCPU-minutes.", "Of these, the runs added for the analysis of the band edges (methods run: r²SCAN) used 21 vCPU-minutes.", "A calculation may also rest on runs that weren't added for it."]}}